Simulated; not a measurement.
{"formula": "Ti2PdPt9", "space_group": "P4/mmm", "property": "electric field gradients and quadrupole couplings", "method": {"name": "r²SCAN", "program": "dft", "known_error": "In our tests on 74 crystals, 83 quadrupole couplings of various elements lay typically 10% from the measured ones, and within 25% four times in five, though small ones can be far off."}, "notes": ["Spin–orbit coupling is left out, which can move the gradients at and beside Pt. In our tests it moved some heavy elements' by next to nothing, and Bi's in Bi₂Se₃ by over half."], "caution": "Some of these results are doubtful; see the notes after them.", "structure": {"cell": {"a": 3.921, "c": 11.77}, "sites": [["Ti", "2g", 0, 0, 0.327], ["Pd", "1a", 0, 0, 0], ["Pt", "1c", 0.5, 0.5, 0], ["Pt", "2e", 0, 0.5, 0.5], ["Pt", "2h", 0.5, 0.5, 0.3364], ["Pt", "4i", 0, 0.5, 0.1731]], "relaxed_in": "r²SCAN", "starting_structure": "a calculated one from the Alexandria database"}, "values": {"sites": null}, "ground_state": {"method": "r²SCAN", "program": "dft", "energy_above_hull_meV_per_atom": 0, "magnetic_order": "none"}, "notes_on_the_results": {"notes": ["The gradients are for atoms at rest. Vzz is the tensor's principal value of largest size, in 10²¹ V/m², and η its asymmetry. A site's number counts its element's sites in the structure's order. None is given as a value, since a gradient at Pt didn't settle.", "The gradient at Pt1 didn't settle, since its Vzz of about +1.91 changes by 1.43 on a coarser mesh of k-points.", "At Pt2, Vzz = −7.46 at right angles to c and η = 0.16.", "At Pt3, Vzz = −8.52 along c and η = 0.", "At Pt4, Vzz = −3.58 at right angles to c and η = 0.82. A coarser mesh of k-points changes it by 12%.", "By Löwdin's projections, Pt2's d orbitals hold 8.96 electrons, and dxy + dx²−y² − (dxz + dyz)/2 − dz² is +0.06, with z along the axis of Vzz; Pt3's d orbitals hold 8.93 electrons, and dxy + dx²−y² − (dxz + dyz)/2 − dz² is +0.04, with z along the axis of Vzz; Pt4's d orbitals hold 8.93 electrons, and dxy + dx²−y² − (dxz + dyz)/2 − dz² is +0.03, with z along the axis of Vzz. These counts move charge from anions to cations, so they compare only between sites with like neighbours, and to about 0.03 electron. A positive imbalance makes Vzz more positive, but uneven p orbitals, which aren't counted, often outweigh it.", "Vzz at other sites: Ti −0.30, Pd −1.30. Vzz at Pd is unsure, since it changes much with the k-points.", "At another element's site that isn't called unsure, a coarser mesh of k-points may change the gradient by up to a quarter, or by 0.04 × 10²¹ V/m² where it is small."]}, "run_times": {"this_property": ["r²SCAN single point with electric field gradients (12 atoms, 1,014 k-points, 800 eV cutoff): 38 s on 16 vCPUs (AMD EPYC).", "r²SCAN single point with electric field gradients (12 atoms, 486 k-points, 800 eV cutoff): 47 s on 4 vCPUs (AMD EPYC).", "r²SCAN single point (12 atoms, 486 k-points): 21 s on 4 vCPUs (AMD EPYC).", "Together these used 15 vCPU-minutes."]}}